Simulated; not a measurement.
{"formula": "Tl2B2S5", "space_group": "Cmcm", "property": "spin–orbit splittings at the band edges", "method": {"name": "r²SCAN with spin–orbit coupling", "program": "dft", "known_error": "In our tests on 11 semiconductors with no atom heavier than tellurium, r²SCAN's split-off energies were typically 5% under the measured ones (in Carrier and Wei, arXiv:cond-mat/0403409), while its gaps are usually too narrow, and its spin splittings have had only one test against measurement (Sakano et al., arXiv:1205.3005)."}, "notes": ["The bands, and so the gap, were made self-consistent with spin–orbit coupling, with no atom moved.", "The crystal has an inversion, which with time reversal keeps every level twofold, so no band's spins are split.", "Coordinates of k are in the reciprocal axes of the conventional cell.", "The remaining notes are on the crystal's structure and ground state.", "The gap in r²SCAN+rVV10 is typically 20 to 30% too narrow, by our tests.", "With spin–orbit coupling a gap in r²SCAN+rVV10 is usually too narrow, so it needn't be nearer the real one than the gap without."], "structure": {"cell": {"a": 14.751, "b": 7.614, "c": 7.568}, "sites": [["Tl", "8e", 0.1588, 0, 0], ["B", "8g", 0.0966, 0.4033, 0.25], ["S", "4c", 0, 0.2539, 0.25], ["S", "8g", 0.0708, 0.6364, 0.25], ["S", "8g", 0.2094, 0.3213, 0.25]], "relaxed_in": "r²SCAN+rVV10", "starting_structure": "a guess, made by putting other elements into another crystal's structure, and relaxing or resizing it with learned potentials"}, "values": {"r²SCAN_gap_without_the_coupling_eV": 2.38, "r²SCAN_gap_with_the_coupling_eV": 2.18, "valence_top_at": "near k = (0.98, 0.31, 0)", "conduction_bottom_at": "zone-boundary point k = (1, 0, 0)", "valence_spin_splitting_meV": 0, "valence_spin_splitting_coefficient_α_eV_Å": 0, "conduction_spin_splitting_meV": 0, "conduction_spin_splitting_coefficient_α_eV_Å": 0}, "ground_state": {"method": "r²SCAN+rVV10", "program": "dft", "energy_above_hull_meV_per_atom": 8, "magnetic_order": "none"}, "notes_on_the_results": {"notes": ["Without the coupling, neither edge is a threefold level that lies clear of the other bands, so no split-off energy is given."]}, "run_times": {"this_property": ["r²SCAN single point, 2 runs (18 atoms): 5 s (3×3×3 k-mesh) and 11 s (90 k-points) on 4 vCPUs (Intel Xeon).", "r²SCAN single point with band energies (18 atoms, 3×3×3 k-mesh, bands at 34 k-points): 7 s on 16 vCPUs (Intel Xeon).", "r²SCAN single point with band energies (18 atoms, 3×3×3 k-mesh, bands at 18 k-points): 9 s on 4 vCPUs (Intel Xeon).", "r²SCAN+SOC single point with band energies (18 atoms, 3×3×3 k-mesh, with a search for the band edges over many further k-points): 13 s on 16 vCPUs (Intel Xeon).", "Together these used 7.0 vCPU-minutes."]}}